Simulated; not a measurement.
{"formula": "ScPtSn", "space_group": "P-62m", "property": "Bader charges", "method": {"name": "r²SCAN, with Bader's analysis of the density", "program": "our DFT code", "known_error": "In our tests on over 100 crystals, our DFT code's and VASP's mean charges of an element differed by 0.01 e in the median, and by about 0.3 e at most, in perchlorates, where our DFT code's match a calculation with all the electrons."}, "notes": ["Sites are numbered by element in the order of the structure's list, and are given only where an element's atoms differ by 0.05 e or more.", "A Bader charge is not an oxidation state: in a salt it's usually smaller, and in an alloy it also counts how the atoms share the space.", "Our own script averages the atoms' charges, and gives any maximum of the density on a bond between two like atoms of a non-metal or metalloid to those atoms.", "Electrons between the atoms, as in an electride, count as an atom's unless the density has a maximum there.", "The values leave out spin–orbit coupling.", "The remaining notes are on the crystal's structure and ground state.", "A real form can lie above another if it is made at high pressure or temperature. DFT can also misrank two forms, as r²SCAN puts rutile above anatase, and hcp Co above bcc."], "values": {"mean_charges_e": {"Sc": 1.64, "Pt": -1.81, "Sn": 0.17}, "charges_of_unlike_sites_e": {"Pt1": -1.67, "Pt2": -1.88}, "mean_basin_volumes_Å3": {"Sc": 11.2, "Pt": 26.4, "Sn": 21.0}}, "structure": {"cell": {"a": 7.382, "c": 3.723}, "sites": [["Sc", "3f", 0.3954, 0, 0], ["Pt", "1a", 0, 0, 0], ["Pt", "2d", "1/3", "2/3", 0.5], ["Sn", "3g", 0.7296, 0, 0.5]], "relaxed_in": "r²SCAN", "starting_structure": "a calculated one from the Materials Project"}, "ground_state": {"method": "r²SCAN", "program": "our DFT code", "energy_above_hull_meV_per_atom": 36, "magnetic_order": "none"}, "notes_on_the_results": {"notes": ["The remaining notes are on the crystal's structure and ground state.", "The crystal lies 36 meV per atom above another structure of this formula, one from OQMD in space group F-43m."]}, "run_times": {"this_property": ["Our DFT code, r²SCAN single point with Bader charges (9 atoms, 637 k-points): 16 s on 4 vCPUs (AMD EPYC)."]}}